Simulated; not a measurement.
{"step": "CH3CH2NHCH3* → CH3NHCH2CH2* + H*", "face": "NiSi(111)", "about": "Part of a network of reactions for the thermal atomic layer deposition of NiSi on itself. The slab was cut from the crystal at rev-vdW-DF2's lattice (a = 5.156, b = 3.364, c = 5.600 Å), and is 8.2 Å thick, with its lowest 57% of atoms held and Ni and Si outermost. In rev-vdW-DF2 it had the lowest surface energy, by only 1 to 3%, of 39 endings of 9 low-index faces that aren't polar, each in its smallest cell, at chemical potentials midway between those of the film's equilibria with its two neighbouring solids. In rev-vdW-DF2's tests of this slab with Cl, CO and an adatom, a finer k-mesh than the energies' moved an energy of adsorption by up to 0.01 eV (0.8%), a wider cell (where the site was the same) by 0.009 eV (0.7%), and more held layers by 0.03 eV (2.3%), where the percentages are of those energies' mean size.", "method": "Plane-wave PAW DFT in our DFT code. rev-vdW-DF2 made the structures and vibrations, from starts that learned potentials proposed, and r²SCAN+rVV10, optB88-vdW and RPBE are single points on those structures. optB88-vdW is close kin to rev-vdW-DF2, so their agreement shows little, and RPBE has no dispersion, so it binds large fragments too weakly. A star marks what is adsorbed. Each fragment is alone in its cell on a clean face, where a film that grows is crowded and rough. Energies are electronic, with no zero-point energy unless they say so. The slab is Ni42Si48, with its lowest 51 atoms held, in a cell of 1.16 nm² by 25 Å, with a dipole correction. Its k-mesh is 2×2 shifted for structures and 3×3 shifted for energies, which are extrapolated from a Gaussian smearing of 0.2 eV. Each energy had a search for lower electronic states. rev-vdW-DF2's also tested for a magnet, and the other methods have spin only where it found one. Wavenumbers are with the slab held still, so by the reduced mass the stretch of a bond to one of its atoms is too low, by up to about half where that atom is much the lighter. Reactants and products are each at their lowest found, and apart, from runs that aren't among those timed here. Free molecules and solids were relaxed in rev-vdW-DF2 too, in cells and meshes of their own, and each method has one cutoff for them and the slab. Atoms count as bonded within 1.22 times the sum of their covalent radii plus 0.1 Å, and hollows of different stacking aren't told apart.", "search": "The learned potential PET-MAD began 18 scans and 40 guesses with the bonds half made, and refined the lowest, which it also tried at 24 other places. Another learned potential climbed from 32 copies of the lowest tops. DFT tried 2 of the lowest paths, and a lower one may exist. Moves between sites and conformers are taken to be faster than the step. One calculator jumped between all these structures, which is the likely cause of any warning on its trajectory's energy.", "known_errors": ["Against 15 barriers of small molecules on Ru, Rh, Ir and NiAl, derived from measurements (three are those of functionals that match molecular beams, one of them RPBE), the mean absolute error was 0.41 eV (46% of the mean size) in rev-vdW-DF2, 0.50 (55%) in r²SCAN+rVV10, 0.35 (39%) in optB88-vdW and 0.16 (18%) in RPBE. On average rev-vdW-DF2 put the 7 from the gas 0.56 eV (77%) too low, the 5 splittings on the surface 0.29 eV (31%) too low and the 3 recombinations 0.28 eV (22%) too high. In rev-vdW-DF2, 29 differences between them of over 0.2 eV (0.87 on average) were 58% off, and 86% had the right sign. So rev-vdW-DF2 missed our pass mark (0.2 eV and 25%, with differences under 50% off and 85% right in sign). RPBE met it. Trends between faces are barely tested. No measured case had a halogen, a precursor or a large ligand, or was on Mo or a silicide.", "A random 162 steps were searched again on PET-MAD alone, about three times as hard and from another seed. In rev-vdW-DF2 its top was over 0.1 eV lower (about 14% of a typical barrier) in 24, and that much higher in 11. Only 10 of the lower ones were converged saddles that lead to the products, and those were at most 0.5 eV lower.", "As a test of the program alone, VASP made r²SCAN+rVV10 single points on the same structures for 1099 steps of smaller fragments without spin. Its barriers differed from our DFT code's by a mean 0.004 eV (0.6% of their mean size), and by at most 0.03."], "outcome": "The top is a saddle that was converged on DFT's forces, with a negative curvature along its mode. DFT relaxations from its two sides gave the structures before and after it. Those could stop at 0.05 eV/Å, so either may be a shelf and no true minimum.", "top_above_the_reactants_eV": {"rev-vdW-DF2": 1.39, "r²SCAN+rVV10": 1.38, "optB88-vdW": 1.48, "RPBE": 1.62, "range": "0.24 eV, 16% of their mean size (0.10 eV without RPBE)"}, "top_above_the_free_molecule_eV": {"rev-vdW-DF2": -0.19, "r²SCAN+rVV10": -0.41, "optB88-vdW": -0.11, "RPBE": 0.95, "range": "1.36 eV, 328% of their mean size (0.30 eV without RPBE)", "signs": "differ, but only by RPBE's"}, "reaction_energy_eV": {"rev-vdW-DF2": -0.48, "r²SCAN+rVV10": -0.64, "optB88-vdW": -0.49, "RPBE": -0.27, "range": "0.37 eV, 79% of their mean size (0.16 eV without RPBE)", "signs": "agree"}, "rates": {"about": "By transition-state theory, at kT/h over the highest in free energy of the top and the two sides, with no tunnelling, diffusion or count of equivalent paths. Where two fragments meet, a constant is per site, and is to be multiplied by both coverages. The adsorbate's atoms vibrate harmonically on a rigid slab, with imaginary modes and those under 50 cm⁻¹ raised to that, which understates the entropy of what is loosely bound.", "°C": [200, 300, 400], "forward": {"rev-vdW-DF2_zero_point_change_to_the_top_eV": -0.15, "rev-vdW-DF2_prefactor_over_the_top_at_300_°C_per_s": "6.2e+11", "log10_rate_constant_per_s": {"rev-vdW-DF2": [-1.4, 1.0, 2.6], "r²SCAN+rVV10": [-1.3, 1.0, 2.6], "optB88-vdW": [-2.4, 0.1, 1.9], "RPBE": [-3.8, -1.1, 0.9], "range": [2.5, 2.1, 1.7], "range_without_RPBE": [1.1, 0.9, 0.7]}}, "backward": {"rev-vdW-DF2_zero_point_change_to_the_top_eV": -0.06, "rev-vdW-DF2_prefactor_over_the_top_at_300_°C_per_s": "1.7e+13", "log10_rate_constant_per_s": {"rev-vdW-DF2": [-6.1, -2.7, -0.3], "r²SCAN+rVV10": [-7.7, -4.0, -1.4], "optB88-vdW": [-7.2, -3.6, -1.0], "RPBE": [-6.3, -2.8, -0.4], "range": [1.6, 1.3, 1.1], "range_without_RPBE": [1.6, 1.3, 1.1]}}, "from_the_gas": {"about": "Of an ideal gas that is trapped at every collision, and then either leaves or takes this step, on 15 sites a nm².", "collisions_per_site_and_s_at_10_Pa": [11000.0, 9500.0, 8800.0], "log10_chance_per_collision": {"rev-vdW-DF2": [-2.9, -3.3, -3.5], "r²SCAN+rVV10": [-0.6, -1.3, -1.8], "optB88-vdW": [-3.7, -4.0, -4.1], "RPBE": [-15.1, -13.3, -12.1], "range": [14.5, 12.0, 10.3], "range_without_RPBE": [3.1, 2.7, 2.3]}}}, "in_rev-vdW-DF2": {"apart": {"CH3CH2NHCH3*": "N to 1 Si", "CH3NHCH2CH2*": "C to 1 Si; N to 1 Si", "H*": "H to 1 Si"}, "along_the_path": {"before": {"eV_against_the_top_on_the_structures_mesh": -1.3, "parting_C1–H4_Å": 1.1, "bonded": "N to 1 Si"}, "top": {"eV_against_the_top_on_the_structures_mesh": 0.0, "parting_C1–H4_Å": 1.63, "bonded": "C to 1 Ni; H to 1 Ni; N to 1 Si"}, "after": {"eV_against_the_top_on_the_structures_mesh": -0.52, "parting_C1–H4_Å": 2.56, "bonded": "C to 1 Ni; H to 1 Ni and 1 Si; N to 1 Si"}}, "at_the_top": {"bonds_to_the_slab_Å": {"C1–Ni(s)": [2.18], "H4–Ni(s)": [1.52], "N8–Si(s)": [1.96]}, "own_bonds_Å": {"C1–C5": 1.51, "C5–N8": 1.5, "N8–C10": 1.49}, "bader_charge_e": -0.3, "bader_charges_e": {"C1": -0.16, "C5": 0.29, "N8": -1.19, "C10": 0.28}, "work_function_eV": {"clean": 4.92, "with_it": 3.69}, "d_band_centre_of_the_bonded_atoms_when_clean_eV": -2.02, "largest_move_of_a_slab_atom_Å": 0.19, "wavenumbers_cm-1": "1060i 80 93 130 202 222 234 300 371 432 452 516 703 874 903 1003 1036 1041 1063 1112 1164 1209 1272 1324 1374 1398 1406 1430 1440 1443 1798 2904 2936 2952 2958 3007 3028 3042 3181", "structure_Å": "C1 0.00 0.00 2.10; H2 -0.88 -0.61 2.35; H3 0.84 -0.45 2.65; H4 0.96 -0.59 0.92; C5 -0.13 1.43 2.58; H6 -0.39 1.47 3.66; H7 0.80 2.00 2.43; N8 -1.20 2.16 1.84; H9 -2.05 1.57 1.83; C10 -1.55 3.46 2.47; H11 -1.87 3.29 3.51; H12 -2.36 3.93 1.91; H13 -0.66 4.11 2.45; Ni(s) -0.06 -0.06 -0.08; Si(s) -0.70 2.19 -0.06"}}, "notes": ["No barrier was sought between the gas and its adsorbed state."], "run_times": ["a search for a fragment's poses with the learned potential PET-MAD (103 atoms): 996 s on 16 vCPUs (AMD EPYC).", "a search for a step's saddles with the learned potential PET-MAD (103 atoms): 1,085 s on 16 vCPUs (AMD EPYC).", "rev-vdW-DF2 search for a saddle and its ends in our DFT code, with the learned potential PET-MAD choosing the steps (103 atoms): 1,188 s on 16 vCPUs (AMD EPYC).", "rev-vdW-DF2 relaxation of a slab in our DFT code (90 atoms): 40 s on 16 vCPUs (AMD EPYC).", "rev-vdW-DF2 single point on a slab in our DFT code, with a search for lower electronic states, 3 runs (90 to 103 atoms): 27 to 450 s each on 16 vCPUs (AMD EPYC).", "r²SCAN+rVV10 single point on a slab in our DFT code, with a search for lower electronic states, 2 runs (90 to 103 atoms): 126 to 213 s each on 16 vCPUs (AMD EPYC).", "optB88-vdW single point on a slab in our DFT code, with a search for lower electronic states, 2 runs (90 to 103 atoms): 44 to 58 s each on 16 vCPUs (AMD EPYC).", "RPBE single point on a slab in our DFT code, with a search for lower electronic states, 2 runs (90 to 103 atoms): 29 to 66 s each on 16 vCPUs (AMD EPYC).", "searches for saddles and their ends with a learned potential, and not DFT (103 atoms): 16 s on one shared H100.", "rev-vdW-DF2 force constants of an adsorbate by finite differences in our DFT code, 3 runs (103 atoms): 488 to 690 s each on 16 vCPUs (AMD EPYC)."]}